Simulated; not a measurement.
{"formula": "BaRh3P2", "space_group": "C2/m", "property": "Bader charges", "method": {"name": "r²SCAN, with Bader's analysis of the density", "program": "our DFT code", "known_error": "In our tests on over 100 crystals, our DFT code's and VASP's mean charges of an element differed by 0.01 e in the median, and by about 0.3 e at most, in perchlorates, where our DFT code's match a calculation with all the electrons."}, "notes": ["Sites are numbered by element in the order of the structure's list, and are given only where an element's atoms differ by 0.05 e or more.", "A Bader charge is not an oxidation state: in a salt it's usually smaller, and in an alloy it also counts how the atoms share the space.", "Our own script averages the atoms' charges, and gives any maximum of the density on a bond between two like atoms of a non-metal or metalloid to those atoms.", "Electrons between the atoms, as in an electride, count as an atom's unless the density has a maximum there."], "structure": {"cell": {"a": 14.832, "b": 3.95, "c": 8.399, "beta": 114.34}, "sites": [["Ba", "4i", 0.1416, 0, 0.0671], ["Rh", "4i", 0.0406, 0, 0.3813], ["Rh", "4i", 0.316, 0, 0.565], ["Rh", "4i", 0.3928, 0, 0.3216], ["P", "4i", 0.1809, 0, 0.6366], ["P", "4i", 0.4795, 0, 0.7675]], "relaxed_in": "r²SCAN", "starting_structure": "a calculated one from the Alexandria database"}, "values": {"mean_charges_e": {"Ba": 1.28, "Rh": -0.23, "P": -0.3}, "charges_of_unlike_sites_e": {"Rh1": -0.18, "Rh2": -0.15, "Rh3": -0.34, "P1": -0.21, "P2": -0.4}, "mean_basin_volumes_Å3": {"Ba": 26.2, "Rh": 17.2, "P": 17.2}}, "ground_state": {"method": "r²SCAN", "program": "our DFT code", "energy_above_hull_meV_per_atom": 58, "magnetic_order": "none"}, "run_times": {"this_property": ["Our DFT code, r²SCAN single point with Bader charges (12 atoms, 441 k-points): 22 s on 16 vCPUs (AMD EPYC)."]}}